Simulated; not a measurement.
{"formula": "AgCuGa2O4", "space_group": "P-6m2", "property": "point defect", "of": {"defect": "Co on Cu's site"}, "method": {"name": "r²SCAN supercell at one k-point, searched from several starting structures in PBEsol, corrected for its size, and set against HSE06's band edges", "program": "VASP 6.6.1, with our DFT code for the band edges and the permittivity, and pydefect 0.10.1 for the correction", "known_error": "Twenty-nine levels of Ti to Cu, nearly all in tetrahedral semiconductors, were 0.2 eV from measured ones on average, but both in gaps of over 3.5 eV were 0.8 too high; formation energies were 0.5 eV off for Schottky and Frenkel pairs, nearly all in halides, and a like calculation of neutral oxygen vacancies was 0.8 eV off."}, "notes": ["Charges from +4 to 0 were calculated, in a supercell of 96 atoms whose images lie 10.3 Å apart. There, at one mean-value k-point, away from Γ, VASP relaxed 22 defect structures with PBEsol, and then, with r²SCAN, the best at each charge that the defect held. A relaxation stops, often at its first step in the second functional, once it is predicted to gain under 4 meV more in the first or 8 meV in the second, and that gain is counted. One that runs out of steps may have up to 50 meV left. The size correction (after Kumagai and Oba) uses a static permittivity of 7.6 to 11.6 by axis.", "O₂ is taken as no richer than at 1000 K and 1 bar, and all else is at 0 K.", "Only the nearest neighbours are listed, so longer bonds may be left out.", "The remaining notes are on the crystal's structure and ground state.", "r²SCAN binds monovalent Cu in oxides too weakly against divalent Cu and the metal, by about 0.1 eV for each Cu atom in our test against measurement. So it makes Cu₂O unstable against CuO and Cu, though the real one is stable.", "r²SCAN puts Cu's and Ag's filled d levels too high, so such a compound's gap is typically 0.8 to 1.5 eV too narrow, and can close."], "caution": "Some of these results are doubtful; see the notes after them.", "structure": {"cell": {"a": 2.976, "c": 11.924}, "sites": [["Ag", "1a", 0, 0, 0], ["Cu", "1d", "1/3", "2/3", 0.5], ["Ga", "2i", "2/3", "1/3", 0.2605], ["O", "2g", 0, 0, 0.1763], ["O", "2h", "1/3", "2/3", 0.3449]], "relaxed_in": "r²SCAN", "starting_structure": "a calculated one from the Open Quantum Materials Database"}, "values": {"host_band_gap_eV": 1.64, "stable_charges": null, "transition_levels": [{"charges": "+1/0", "above_valence_band_eV": null, "below_conduction_band_eV": null}], "formation_energy_with_fermi_level_at_valence_band_top_eV": {"+1": null, "0": 1.81}, "formation_energy_with_fermi_level_in_mid_gap_eV": null, "growth_for_these_energies": {"favours_the_defect": "most", "chemical_potentials_from_elements_at_0_K_eV": {"Co": -1.45, "Cu": -0.1}, "in_equilibrium_with": ["the phases into which the crystal would decompose, in its place", "solid CuO from the Materials Project", "solid CuCoO₂ from the Materials Project"]}, "unpaired_electrons": {"+1": 3, "0": 2}}, "ground_state": {"method": "r²SCAN", "program": "our DFT code", "energy_above_hull_meV_per_atom": 31, "magnetic_order": "none"}, "notes_on_the_results": {"notes": ["Aligned by the mean electrostatic potential, HSE06's valence-band top lies 0.78 eV below r²SCAN's, and its conduction-band bottom 0.23 eV above r²SCAN's, whose gap is 0.64 eV with the supercell's settings. Unless it is said below, a deep level stays put while those edges move, so its depth changes by that edge's shift.", "At a charge of +1, with three unpaired electrons and 80% of the atoms' spin on one Co, it has 2 O at 1.85 Å, where Cu had 2 O at 1.85 Å. At a charge of 0, with two unpaired electrons and 94% of the atoms' spin on one Co, it has 2 O at 1.84 Å, where Cu had 2 O at 1.85 Å.", "These energies put the crystal 31 meV per atom above its competing phases of other formulas, so it is taken as level with them, which narrows the chemical potentials' range or fixes them.", "The following capture's numbers are only for information, and aren't settled, since the energy of one of its two charges isn't. At a charge of 0 the defect can capture a hole from the valence-band top, which frees 0.86 eV. Its luminescence isn't settled, since with the atoms held the charge of +1 came out below its relaxed state, so these numbers are only for information. The relaxation is −0.11 eV within the cell, and 0.05 eV with the correction for its size, which would put the emission's peak at 0.81 eV.", "Where Co has a partly filled d or f shell, its levels are less sure, since r²SCAN misplaces such a shell. No run was made at a negative charge, since the search stops where PBEsol shows no level of the defect's own for more electrons, so such a state isn't ruled out.", "At a charge of +1 the search missed a lower structure, that of the next charge, so its energy and levels aren't settled. That charge may be the lowest in mid-gap, so the energy there isn't settled.", "These numbers aren't settled, and are only for information. The charges that came out stable are +1 and 0. With the Fermi level at the valence-band top, the formation energy came out at 0.95 eV at a charge of +1. Counted from the valence-band top, the runs put the level (+1/0) at 0.86 eV. In mid-gap the formation energy came out at 1.77 eV."]}, "run_times": {"this_property": ["Our DFT code, r²SCAN single point (8 atoms, 128 k-points): 8 s on 4 vCPUs (AMD EPYC).", "Our DFT code, HSE06 single point with band energies (8 atoms, 243 k-points, bands at 4 k-points): 70 s on 16 vCPUs (AMD EPYC).", "Our DFT code, r²SCAN single point with band energies (8 atoms, 300 k-points, bands at 4 k-points): 6 s on 4 vCPUs (AMD EPYC).", "Our DFT code, r²SCAN DFPT Γ-point phonons, permittivity and Born charges with their ground state (8 atoms, 363 k-points, further k-points of its own for the field's response): 34 s on 16 vCPUs (AMD EPYC).", "pydefect, finite-size charge corrections, 21 runs: 2 to 4 s each on 4 vCPUs (AMD EPYC), summing to 56 s.", "Its runs, timed or not, include those on the perfect crystal, and any on an element, but not those behind its hull of competing phases."]}}